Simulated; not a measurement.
{"formula": "LiMnScF6", "space_group": "P-31c", "property": "band gap", "method": {"name": "HSE06, without phonons or spin–orbit coupling", "program": "dft"}, "notes": ["Excitations within a partly filled d shell can absorb light far below this gap.", "The remaining notes are on the crystal's structure and ground state.", "r²SCAN+U can choose the wrong magnetic order, or give one to a crystal that really has none."], "caution": "The crystal's structure or ground state is in some doubt; see the notes after the results.", "structure": {"cell": {"a": 5.153, "c": 9.265}, "sites": [["Li", "2c", "1/3", "2/3", 0.25], ["Mn", "2b", 0, 0, 0], ["Sc", "2d", "2/3", "1/3", 0.25], ["F", "12i", 0.0005, 0.3404, 0.6325]], "relaxed_in": "r²SCAN+U (U = 1.7 eV on Mn)", "starting_structure": "a calculated one from the Alexandria database"}, "values": {"band_gap_eV": 6.45, "gap_type": "direct", "valence_top_at": "M", "conduction_bottom_at": "M", "least_direct_gap_eV": 6.45, "sizes_of_the_largest_moments_within_atomic_spheres_μB": {"Mn": 4.32}}, "ground_state": {"method": "r²SCAN+U", "program": "dft", "energy_above_hull_meV_per_atom": 13, "band_gap_eV": 4.97, "magnetic_order": "antiferromagnetic", "kind_of_order_is_decided_in_this_method": false}, "notes_on_the_results": {"notes": ["The valence bands are as high at L, to within 0.01 eV.", "The remaining notes are on the crystal's structure and ground state.", "The magnetic order is undecided, since the lowest states are too close to rank with confidence.", "The gap depends on the order: in r²SCAN+U and on the same k-points, another state, with a net moment of 5.0 μB per formula unit, has a gap that is 0.12 eV narrower."], "on_the_method": {"known_error": "We have no test on such salts of divalent manganese, and in our tests on ten ionic halides without moments, to which it gave 4 to 6 eV, HSE06 was 1.1 to 2.6 eV narrower than the measured band gap."}}, "run_times": {"this_property": ["HSE06 single point (18 atoms, 32 k-points, spin-polarised): 18 s on 16 vCPUs (Intel Xeon)."]}}